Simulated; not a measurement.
{"formula": "La3Rh7Sb4", "space_group": "C2/m", "property": "Bader charges", "method": {"name": "r²SCAN, with Bader's analysis of the density", "program": "our DFT code", "known_error": "In our tests on over 100 crystals, our DFT code's and VASP's mean charges of an element differed by 0.01 e in the median, and by about 0.3 e at most, in perchlorates, where our DFT code's match a calculation with all the electrons."}, "notes": ["Sites are numbered by element in the order of the structure's list, and are given only where an element's atoms differ by 0.05 e or more.", "A Bader charge is not an oxidation state: in a salt it's usually smaller, and in an alloy it also counts how the atoms share the space.", "Our own script averages the atoms' charges, and gives any maximum of the density on a bond between two like atoms of a non-metal or metalloid to those atoms.", "Electrons between the atoms, as in an electride, count as an atom's unless the density has a maximum there.", "The values leave out spin–orbit coupling."], "structure": {"cell": {"a": 16.384, "b": 4.359, "c": 9.752, "beta": 125.3}, "sites": [["La", "2a", 0, 0, 0], ["La", "4i", 0.336, 0, 0.3251], ["Rh", "2c", 0, 0, 0.5], ["Rh", "4i", 0.1309, 0, 0.8613], ["Rh", "4i", 0.3021, 0, 0.6599], ["Rh", "4i", 0.4982, 0, 0.719], ["Sb", "4i", 0.1181, 0, 0.3892], ["Sb", "4i", 0.3261, 0, 0.9586]], "relaxed_in": "r²SCAN", "starting_structure": "a calculated one from the Alexandria database"}, "values": {"mean_charges_e": {"La": 1.52, "Rh": -0.65, "Sb": -0.01}, "charges_of_unlike_sites_e": {"La1": 1.55, "La2": 1.5, "Rh1": -0.6, "Rh2": -0.67, "Rh3": -0.68, "Rh4": -0.61, "Sb1": 0.03, "Sb2": -0.05}, "mean_basin_volumes_Å3": {"La": 20.4, "Rh": 19.5, "Sb": 21.6}}, "ground_state": {"method": "r²SCAN", "program": "our DFT code", "energy_above_hull_meV_per_atom": 27, "magnetic_order": "none"}, "run_times": {"this_property": ["Our DFT code, r²SCAN single point with Bader charges (14 atoms, 324 k-points): 38 s on 16 vCPUs (Intel Xeon)."]}}